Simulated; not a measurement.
{"formula": "Mg2HgCdS4", "space_group": "I-42m", "property": "surface energy and band edges", "of": {"face": "(1 1 0)", "terminations": ["HgCdS2, with Mg2S2 at 2.05 Å beneath it as cut", "Mg2S2, with HgCdS2 at 2.05 Å beneath it as cut"]}, "method": {"name": "r²SCAN on a slab, with HSE06 for the band edges that are marked so", "program": "dft", "known_error": "In our tests on ten faces, ionisation energies were on average 0.4 eV off in HSE06 and 0.8 in r²SCAN, and up to 1.1 and 1.7 too low (MgO), and seven faces' affinities 0.3 and 0.4 eV off on average, and up to 0.9 and 1.2; the surface energy is untested."}, "notes": ["Those differ slightly, which adds to the error of any difference between the runs, and can by itself fail a check.", "The band edges are the crystal's own, and leave out the face's states in the gap, which either side may hold.", "The cut breaks 4.3 Mg–S (2.45 Å), 2.1 Cd–S (2.54 Å) and 2.1 Hg–S (2.57 Å) bonds per nm², for the two new faces together.", "The slab's two sides differ, so its energy and stress are their means, and any pair of numbers is in the order of the terminations.", "The slab is bare and stoichiometric. A learned potential (PET-OMat) chose its cut and starting positions, from which r²SCAN relaxed it, with its middle held. A reconstruction may have been missed.", "The values leave out spin–orbit coupling.", "The remaining notes are on the crystal's structure and ground state.", "The gap in r²SCAN is typically 20 to 30% too narrow, by our tests."], "values": {"mean_surface_energy_J_per_m2": 0.51, "ionisation_energy_eV": [6.67, 6.18], "electron_affinity_eV": [4.64, 4.15], "ionisation_energy_hse06_eV": [7.03, 6.57], "electron_affinity_hse06_eV": [4.45, 3.99], "filled_surface_states_above_valence_top_eV": 0.25, "mean_tensile_surface_stress_averaged_over_directions_N_per_m": 0.0, "outer_atoms_move_out_from_slab_middle_A": [{"S": 0.09, "Cd": -0.47, "Hg": -0.47}, {"S": 0.17, "Mg": -0.4}]}, "structure": {"cell": {"a": 5.799, "c": 11.475}, "sites": [["Mg", "4d", 0, 0.5, 0.25], ["Hg", "2a", 0, 0, 0], ["Cd", "2b", 0, 0, 0.5], ["S", "8i", 0.2479, 0.2479, 0.3673]], "relaxed_in": "r²SCAN", "starting_structure": "a calculated one from the Alexandria database", "slab": {"atoms": 40, "thickness_A": 20.5, "surface_cell": {"a": 7.05, "b": 7.05, "gamma": 108.9}}}, "ground_state": {"method": "r²SCAN", "program": "dft", "energy_above_hull_meV_per_atom": 27, "magnetic_order": "none"}, "run_times": {"this_property": ["The learned potential PET-OMat, first guess at the structure, which DFT may not use (8 atoms): 13 s on 4 vCPUs (AMD EPYC).", "The learned potential PET-OMat, screening and relaxations of candidate slabs, 3 runs (at most 128 atoms): from 43 s (1 face) to 4.2 min (13 faces) on 16 vCPUs, summing to 5.7 min.", "r²SCAN relaxation in a fixed cell, 5 runs (cell with vacuum): from 17 s (24 atoms, 9 k-points, 4 steps) to 56 s (72 atoms, 3 k-points, 5 steps) on 16 vCPUs (AMD EPYC), summing to 2.5 min.", "r²SCAN single point, 7 runs: from 20 s (40 atoms, 9 k-points, cell with vacuum) to 1.7 min (64 atoms, 49 k-points, cell with vacuum) on 16 vCPUs, summing to 5.7 min.", "r²SCAN single point, 7 runs: from 9 s (8 atoms, 54 k-points) to 48 s (48 atoms, 3 k-points, cell with vacuum) on 4 vCPUs (AMD EPYC), summing to 3.0 min.", "r²SCAN single point with band energies, 2 runs (cell with vacuum): 46 s (40 atoms, 9 k-points, bands at 13 k-points) and 2.5 min (72 atoms, 8 k-points, bands at 18 k-points) on 16 vCPUs (AMD EPYC).", "r²SCAN single point with band energies, 2 runs (8 atoms, bands at 1 k-point): 6 s (32 k-points) and 10 s (75 k-points) on 4 vCPUs (AMD EPYC).", "HSE06 single point with band energies (8 atoms, 75 k-points, bands at 1 k-point): 32 s on 16 vCPUs (AMD EPYC).", "HSE06 single point, 3 runs (cell with vacuum): from 2.8 min (24 atoms, 4 k-points) to 38 min (48 atoms, 3 k-points) on 16 vCPUs (AMD EPYC), summing to 64 min.", "r²SCAN relaxation in a fixed cell, 2 runs (4 k-points, cell with vacuum): 3.7 min (64 atoms, 6 steps) and 3.8 min (48 atoms, 7 steps) on 16 vCPUs (AMD EPYC).", "r²SCAN single point, 2 runs (9 k-points, cell with vacuum): 50 s (48 atoms) and 1.7 min (64 atoms) on 16 vCPUs (AMD EPYC).", "r²SCAN single point (48 atoms, 4 k-points, cell with vacuum): 1.7 min on 4 vCPUs (AMD EPYC).", "r²SCAN single point with band energies (64 atoms, 9 k-points, bands at 16 k-points, cell with vacuum): 6.4 min on 16 vCPUs (AMD EPYC).", "Together these used 27 vCPU-hours.", "These runs were for 4 cuts of its faces together."]}}